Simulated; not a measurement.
{"formula": "C4H8F4O2Te", "space_group": "C2/c", "property": "orbital make-up of the electronic states", "method": {"name": "r²SCAN+rVV10, with Löwdin's projections of the states", "program": "our DFT code", "known_error": "In our tests on 61 crystals, our DFT code and VASP agreed within 0.05 eV on a centre and 1 point on a share nine times in ten, but another choice of orbitals often changes a share by 10 to 60% of itself, and typically moves a centre by 0.1 eV, or by 0.3 for an early metal's d and 0.7 for a metal's p."}, "notes": ["Our DFT code projects the states on free atoms' orbitals, made orthogonal by Löwdin's method, and our own script averages over energy, so counts and shares are approximate.", "A shell's centre is the mean energy of the middle 80% of its filled states, over all its element's atoms, and its marks are the means around their 10% and 90% points. Its count includes its share of the bonds, so a formally empty shell has one too.", "What a shell has below the lowest energy that is counted, as in the 2s bands of N, O and F, is left out, so its count can be short.", "Energies are from the valence-band top, and states are counted down to −12 eV, or −17 for Te 5s. A shell may have gaps between its marks, so its centre is a mean and needn't be a level. Weight in a distant band can pull a mark far out, and the centre too.", "The shares of the highest filled and the lowest empty state are means over any states that are degenerate with them. Those within 0.3 eV can differ, since a flatter band nearby can outweigh that state.", "The rest of the states lies in shells that aren't named, such as most elements' outer s, or in no orbital, as between the atoms.", "These states are calculated without spin–orbit coupling, which would split Te 5p.", "The remaining notes are on the crystal's structure and ground state.", "In a crystal of molecules, the gap in r²SCAN+rVV10 was typically 35 to 45% narrower than by G₀W₀ in our tests.", "With spin–orbit coupling a gap in r²SCAN+rVV10 is usually too narrow, so it needn't be nearer the real one than the gap without."], "structure": {"cell": {"a": 15.047, "b": 6.783, "c": 7.876, "beta": 117.8}, "sites": [["C", "8f", 0.1527, 0.1744, 0.4275], ["C", "8f", 0.2429, 0.072, 0.5831], ["H", "8f", 0.0863, 0.1492, 0.4467], ["H", "8f", 0.1386, 0.1228, 0.2856], ["H", "8f", 0.2329, 0.0873, 0.0706], ["H", "8f", 0.2439, 0.3807, 0.2741], ["O", "8f", 0.1698, 0.3838, 0.4393], ["Te", "4e", 0, 0.5769, 0.25], ["F", "8f", 0.0551, 0.3428, 0.0235], ["F", "8f", 0.0964, 0.2349, 0.7666]], "relaxed_in": "r²SCAN+rVV10", "starting_structure": "a measured one from the Crystallography Open Database"}, "values": {"filled_shells": {"C 2p": {"electrons_per_atom": 2.7, "centre_eV": -5.2, "lower_mark_eV": -8.3, "upper_mark_eV": -2.3}, "H 1s": {"electrons_per_atom": 0.7, "centre_eV": -5.09, "lower_mark_eV": -9.8, "upper_mark_eV": -1.7}, "O 2p": {"electrons_per_atom": 4.5, "centre_eV": -4.02, "lower_mark_eV": -8.9, "upper_mark_eV": -0.7}, "Te 5s": {"electrons_per_atom": 1.6, "centre_eV": -8.99, "lower_mark_eV": -11.7, "upper_mark_eV": -1.9}, "Te 5p": {"electrons_per_atom": 1.5, "centre_eV": -5.95, "lower_mark_eV": -7.4, "upper_mark_eV": -2.2}, "F 2p": {"electrons_per_atom": 5.6, "centre_eV": -4.47, "lower_mark_eV": -6.9, "upper_mark_eV": -2.9}}, "shares_within_0.3_eV_of_the_valence_band_top_percent": {"O 2p": 59, "C 2p": 20, "H 1s": 10, "F 2p": 4, "Te 5s": 3, "Te 5p": 1, "the rest": 3}, "shares_within_0.3_eV_of_the_conduction_band_bottom_percent": {"Te 5p": 66, "F 2p": 17, "O 2p": 3, "C 2p": 3, "H 1s": 1, "the rest": 10}, "shares_of_the_highest_filled_state_percent": {"O 2p": 59, "C 2p": 21, "H 1s": 9, "F 2p": 4, "Te 5s": 3, "Te 5p": 1, "the rest": 3}, "shares_of_the_lowest_empty_state_percent": {"Te 5p": 65, "F 2p": 17, "C 2p": 3, "O 2p": 3, "H 1s": 2, "the rest": 10}}, "ground_state": {"method": "r²SCAN+rVV10", "program": "our DFT code", "energy_above_hull_meV_per_atom": 214, "magnetic_order": "none"}, "notes_on_the_results": {"notes": ["The remaining notes are on the crystal's structure and ground state.", "Its volume ends 6% smaller than in the measured structure from which it began. The calculation leaves out thermal and zero-point expansion."]}, "run_times": {"this_property": ["Our DFT code, r²SCAN+rVV10 single point with density of states (38 atoms, 4×4×4 k-mesh, 648-point k-mesh for the density of states): 61 s on 16 vCPUs (AMD EPYC)."]}}